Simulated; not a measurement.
{"formula": "Zn3Al2S6", "space_group": "R3", "property": "band gap", "method": {"name": "HSE06, without phonons or spin–orbit coupling, but for the values that name the coupling", "program": "dft", "known_error": "In our tests on 150 semiconductors to which it gave 1 to 4 eV, HSE06 missed the measured gap by 0.3 eV on average, and was up to about 1 eV too narrow in ionic ones."}, "notes": ["Coordinates of k are in the reciprocal axes of the conventional cell."], "structure": {"cell": {"a": 6.558, "c": 18.353}, "sites": [["Zn", "9b", 0.005, 0.3172, 0], ["Al", "3a", 0, 0, 0.1653], ["Al", "3a", 0, 0, 0.5019], ["S", "3a", 0, 0, 0.2898], ["S", "3a", 0, 0, 0.6268], ["S", "3a", 0, 0, 0.9505], ["S", "9b", 0.0148, 0.3352, 0.1276]], "relaxed_in": "r²SCAN", "starting_structure": "a calculated one from the Materials Project"}, "values": {"band_gap_eV": 3.77, "gap_type": "direct", "valence_top_at": "Γ", "conduction_bottom_at": "Γ", "least_direct_gap_eV": 3.77, "band_gap_with_spin_orbit_eV": 3.77}, "ground_state": {"method": "r²SCAN", "program": "dft", "energy_above_hull_meV_per_atom": 25, "band_gap_eV": 3.16, "magnetic_order": "none"}, "notes_on_the_results": {"notes": ["The valence bands are as high at a point near k = (0.13, −0.05, 0.01), to within 0.01 eV.", "Spin–orbit coupling doesn't change the gap in r²SCAN on this structure, and so is taken not to change HSE06's."]}, "run_times": {"this_property": ["HSE06 single point with band energies (11 atoms, 25 k-points, bands at 5 k-points): 18 s on 16 vCPUs (AMD EPYC).", "r²SCAN+SOC single point with band energies (11 atoms, 50 k-points, with a search for the band edges over many further k-points): 20 s on 16 vCPUs (AMD EPYC).", "Together these used 10 vCPU-minutes.", "Of these, the runs added for a study of the band edges with spin–orbit coupling (methods run: r²SCAN+SOC) used 5.3 vCPU-minutes.", "A calculation may also rest on runs that weren't added for it."]}}